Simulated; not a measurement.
{"formula": "Zn3P2S8", "space_group": "P-4n2", "property": "formation and cohesive energy", "units": {"formation energy": "eV per atom", "cohesive energy": "eV per atom"}, "notes": ["The measured volume is a single paper's, mostly at room temperature, and other papers' can differ from it by 1 or 2%.", "These energies are for 0 K, without zero-point motion, and without spin–orbit coupling unless their method names it.", "The starting structure is a measured one from the Crystallography Open Database, with 26 atoms in the primitive cell.", "A method without structure_from relaxed the crystal itself. Its time sums all of its runs on this crystal, with any search of magnetic orders. A method with structure_from starts from that ground state, whose runs its time leaves out, and so does one with relaxed_again_from, which then relaxes the crystal by its own method. Runs on elements and free atoms, which many crystals share, are mostly left out too. Machines differ, so like runs' times can differ severalfold. K-points are counted before symmetry."], "calculated": {"the local density approximation": [{"method": "LDA", "program": "our DFT code", "notes": ["Its PAW files were made for PBE, and in tests two programs' LDA formation energies typically differed by 0.01 eV per atom, and by 0.02 in oxides."], "values": {"formation energy": -0.495}, "volume_above_measured_percent": -6.6, "vCPU_hours": 0.15, "longest_run": "Our DFT code, LDA single point (26 atoms, 5×5×5 k-mesh): 23 s on 4 vCPUs (AMD EPYC)"}], "GGAs": [{"method": "BLYP", "program": "our DFT code", "values": {"formation energy": -0.463}, "volume_above_measured_percent": 11.7, "vCPU_hours": 0.18, "longest_run": "Our DFT code, BLYP relaxation (26 atoms, 3×3×3 k-mesh, 8 steps): 29 s on 4 vCPUs (AMD EPYC)"}, {"method": "PBE", "program": "VASP 6.6.1", "values": {"formation energy": -0.466}, "volume_above_measured_percent": 3.9}, {"method": "PBE", "program": "our DFT code", "values": {"formation energy": -0.468}, "volume_above_measured_percent": 4.0, "vCPU_hours": 0.15, "longest_run": "Our DFT code, PBE single point (26 atoms, 3×3×3 k-mesh, spin-polarised): 26 s on 4 vCPUs (AMD EPYC)"}, {"method": "PBEsol", "program": "our DFT code", "values": {"formation energy": -0.481}, "volume_above_measured_percent": -2.6, "vCPU_hours": 0.14, "longest_run": "Our DFT code, PBEsol single point (26 atoms, 3×3×3 k-mesh, spin-polarised): 26 s on 4 vCPUs (AMD EPYC)"}, {"method": "PBEsol", "program": "VASP 6.6.1", "values": {"formation energy": -0.48}, "volume_above_measured_percent": -2.7}, {"method": "revPBE", "program": "our DFT code", "values": {"formation energy": -0.422}, "volume_above_measured_percent": 8.6, "vCPU_hours": 0.19, "longest_run": "Our DFT code, revPBE relaxation (26 atoms, 3×3×3 k-mesh, 7 steps): 25 s on 4 vCPUs (AMD EPYC)"}, {"method": "RPBE", "program": "our DFT code", "values": {"formation energy": -0.422}, "volume_above_measured_percent": 10.2, "vCPU_hours": 0.18, "longest_run": "Our DFT code, RPBE relaxation (26 atoms, 3×3×3 k-mesh, 7 steps): 26 s on 4 vCPUs (AMD EPYC)"}], "GGAs with dispersion forces": [{"method": "BEEF-vdW", "program": "VASP 6.6.1", "values": {"formation energy": -0.484}, "volume_above_measured_percent": 5.2}, {"method": "optB86b-vdW", "program": "VASP 6.6.1", "values": {"formation energy": -0.493}, "volume_above_measured_percent": -0.9}, {"method": "optB88-vdW", "program": "VASP 6.6.1", "values": {"formation energy": -0.508}, "volume_above_measured_percent": 0.9}, {"method": "PBE+D3", "program": "our DFT code", "values": {"formation energy": -0.48}, "volume_above_measured_percent": -2.5, "vCPU_hours": 0.15, "longest_run": "Our DFT code, PBE+D3 single point (26 atoms, 3×3×3 k-mesh, spin-polarised): 28 s on 4 vCPUs (AMD EPYC)"}, {"method": "rev-vdW-DF2", "program": "VASP 6.6.1", "values": {"formation energy": -0.495}, "volume_above_measured_percent": -0.6}, {"method": "revPBE+D3", "program": "our DFT code", "values": {"formation energy": -0.47}, "volume_above_measured_percent": -5.2, "vCPU_hours": 0.17, "longest_run": "Our DFT code, revPBE+D3 relaxation (26 atoms, 3×3×3 k-mesh, 8 steps): 24 s on 4 vCPUs (AMD EPYC)"}, {"method": "rVV10", "program": "VASP 6.6.1", "values": {"formation energy": -0.492}, "volume_above_measured_percent": 1.9}, {"method": "vdW-DF-cx", "program": "VASP 6.6.1", "values": {"formation energy": -0.485}, "volume_above_measured_percent": -2.5}, {"method": "vdW-DF2", "program": "VASP 6.6.1", "values": {"formation energy": -0.507}, "volume_above_measured_percent": 9.8}, {"method": "vdW-DF3-opt2", "program": "VASP 6.6.1", "values": {"formation energy": -0.495}, "volume_above_measured_percent": -1.4}], "meta-GGAs": [{"method": "LAK", "program": "VASP 6.6.1", "values": {"formation energy": -0.639}, "volume_above_measured_percent": 3.9}, {"method": "MS2", "program": "VASP 6.6.1", "values": {"formation energy": -0.495}, "volume_above_measured_percent": 0.3}, {"method": "OFR2", "program": "VASP 6.6.1", "notes": ["In our tests this functional took one or more elements, which it isn't run on, to energies that seem too low by over 0.1 eV per atom. A compound could do the same."], "values": {"formation energy": -0.506}, "volume_above_measured_percent": -1.7}, {"method": "revTPSS", "program": "VASP 6.6.1", "notes": ["In our tests this functional took one or more elements, which it isn't run on, to energies that seem too low by over 0.1 eV per atom. A compound could do the same."], "values": {"formation energy": -0.431}, "volume_above_measured_percent": 0.8}, {"method": "r²SCAN", "program": "our DFT code", "values": {"formation energy": -0.582, "cohesive energy": 3.26}, "volume_above_measured_percent": 0.7, "vCPU_hours": 0.22, "longest_run": "Our DFT code, r²SCAN single point (26 atoms, 3×3×3 k-mesh, spin-polarised): 33 s on 4 vCPUs (AMD EPYC)"}, {"method": "r²SCAN", "program": "VASP 6.6.1", "values": {"formation energy": -0.582, "cohesive energy": 3.24}, "volume_above_measured_percent": 0.7}, {"method": "r²SCAN", "program": "ABINIT 10.8.3", "values": {"formation energy": -0.578}, "volume_above_measured_percent": 0.9}, {"method": "r²SCAN+D3", "program": "our DFT code", "values": {"formation energy": -0.58}, "volume_above_measured_percent": -1.9, "vCPU_hours": 0.18, "longest_run": "Our DFT code, r²SCAN+D3 single point (26 atoms, 3×3×3 k-mesh, spin-polarised): 28 s on 4 vCPUs (AMD EPYC)"}, {"method": "r²SCAN+D4", "program": "our DFT code", "values": {"formation energy": -0.588}, "volume_above_measured_percent": -1.3, "vCPU_hours": 0.17, "longest_run": "Our DFT code, r²SCAN+D4 single point (26 atoms, 3×3×3 k-mesh, spin-polarised): 28 s on 4 vCPUs (AMD EPYC)"}, {"method": "r²SCAN+rVV10", "program": "our DFT code", "values": {"formation energy": -0.581, "cohesive energy": 3.41}, "volume_above_measured_percent": -1.5, "vCPU_hours": 0.2, "longest_run": "Our DFT code, r²SCAN+rVV10 relaxation (26 atoms, 3×3×3 k-mesh, 8 steps): 65 s on 4 vCPUs (AMD EPYC 7R13)"}, {"method": "r²SCAN-L", "program": "VASP 6.6.1", "notes": ["In our tests this functional took one or more elements, which it isn't run on, to energies that seem too low by over 0.1 eV per atom. A compound could do the same."], "values": {"formation energy": -0.543}, "volume_above_measured_percent": 0.6}, {"method": "SCAN", "program": "VASP 6.6.1", "values": {"formation energy": -0.574}, "volume_above_measured_percent": -0.5}], "hybrid functionals": [{"method": "B3LYP", "program": "our DFT code", "values": {"formation energy": -0.565}, "volume_above_measured_percent": 8.4, "vCPU_hours": 0.92, "longest_run": "Our DFT code, B3LYP relaxation (26 atoms, 8 k-points, 7 steps): 76 s on 16 vCPUs (Intel Xeon)"}, {"method": "HSE06", "program": "our DFT code", "values": {"formation energy": -0.565}, "volume_above_measured_percent": 2.8, "vCPU_hours": 0.78, "longest_run": "Our DFT code, HSE06 relaxation (26 atoms, 8 k-points, 6 steps): 62 s on 16 vCPUs (Intel Xeon)"}, {"method": "HSE06", "program": "VASP 6.6.1", "values": {"formation energy": -0.554}, "volume_above_measured_percent": 2.8}, {"method": "HSE06+D3", "program": "our DFT code", "values": {"formation energy": -0.568}, "volume_above_measured_percent": -3.6, "vCPU_hours": 0.64, "longest_run": "Our DFT code, r²SCAN+rVV10 relaxation (26 atoms, 3×3×3 k-mesh, 8 steps): 65 s on 4 vCPUs (AMD EPYC 7R13)"}, {"method": "HSEsol", "program": "our DFT code", "values": {"formation energy": -0.577}, "volume_above_measured_percent": -1.7, "vCPU_hours": 1.8, "longest_run": "Our DFT code, HSEsol relaxation (26 atoms, 8 k-points, 5 steps): 4.2 min on 16 vCPUs (AMD EPYC)"}, {"method": "PBE0", "program": "our DFT code", "values": {"formation energy": -0.571}, "volume_above_measured_percent": 2.5, "vCPU_hours": 0.81, "longest_run": "Our DFT code, PBE0 relaxation (26 atoms, 8 k-points, 6 steps): 78 s on 16 vCPUs (AMD EPYC)"}, {"method": "r²SCAN0", "program": "our DFT code", "values": {"formation energy": -0.646}, "volume_above_measured_percent": 0.7, "vCPU_hours": 0.71, "longest_run": "Our DFT code, r²SCAN0 relaxation (26 atoms, 8 k-points, 6 steps): 57 s on 16 vCPUs (AMD EPYC)"}, {"method": "r²SCANh", "program": "our DFT code", "values": {"formation energy": -0.609}, "volume_above_measured_percent": 0.7, "vCPU_hours": 1.0, "longest_run": "Our DFT code, r²SCANh relaxation (26 atoms, 8 k-points, 5 steps): 2.4 min on 16 vCPUs (Intel Xeon)"}]}, "without_a_value": [{"methods": ["AM05 in VASP"], "why": "It ran, and gave no value of this that we count. Its report says: Elemental S couldn't be calculated in AM05, so there is no formation energy."}], "notes_on_the_results": {"notes_on_several_methods": [{"methods": "all", "note": "Its formation energy is from hcp Zn (space group P6_3/mmc), black P (space group Cmce; measured enthalpies usually start from red P or else from white P, which lies higher) and orthorhombic S₈ (space group Fddd)."}]}}